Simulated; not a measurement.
{"material": "amorphous SiO₂/largely crystalline HfO₂ with an oxide layer of 50% Dy and 50% Hg", "family": "dipole layers between amorphous silica and largely crystalline hafnia", "design": {"dopant": "Hg", "codopant": "Dy", "share": 50}, "added_cations_1e14_per_cm2": {"Dy": 3.63, "Hg": 3.63}, "method": "Learned potentials made this structure. NEP89 quenched the two films, and PET-MAD relaxed them, and then, with every mass set to 25 u, melted the middle of the stack at 5000 K, held it at 3200 K for 4.5 ps, cooled it to 1400 K in 9 ps and then to 100 K, and relaxed it. r²SCAN in our DFT code at 500 eV (PAW, Γ point, dipole correction) then relaxed it for up to 12 steps, towards 0.12 eV/Å. Atoms tagged 0 stayed where the potentials put them, and those tagged 2 moved as one body. The undoped stacks' and crystalline oxides' values were calculated beforehand in our DFT code, with the same PAW files. A threshold shift is the vacuum step of a blank, which is the same stack with a layer of HfO₂, less this stack's. The learned potential is poor for open 4f shells, so it melted Y in place of Dy, and only the DFT relaxation tells the two apart. There Dy is trivalent, with its 4f electrons held in the core, so their levels are left out of the gap.", "check_against_measurements": "This method missed its check: for six elements, differences between mean shifts were 0.32 V off, where 0.25 was allowed and predicting no change gives 0.44. That supports a large change's direction, and not its size. The other quantities are unchecked. Measured with Dy alone, in other stacks: about −0.25 V from a 1 nm cap, of which an unknown share reached the interface (Van Elshocht et al., Journal of Vacuum Science and Technology B 27, 209, 2009). No measured shift was compared for Hg.", "limits": "There is no silicon channel, gate metal or fixed charge, and the layer was put at the interface by hand. The potentials have no explicit long-range electrostatics. PET-MAD's energies favour large dipoles more than r²SCAN's do, so it probably exaggerates differences between layers. The slab's free faces can set its gap. The melt's height is fixed by an assumed volume for each oxide, which the added thickness mostly repeats.", "note": "This is one small glass. Its step scatters from glass to glass by 0.6 to 1.2 V, depending on the layer, so only the mean of many is a prediction. A state's shares are as our DFT code divides it among the atoms, and another division would give other shares.", "caution": "Some of these results are doubtful; see the notes after them.", "zero_of_the_shifts": "The blank only adds HfO₂ to HfO₂, which should shift nothing, yet its vacuum step lies 0.26 ± 0.05 V from that of the stack with no layer, for an unknown cause. So the zero of these shifts is unsure by about that much, and those from the blank were mostly more negative than the measured ones.", "r2SCAN": {"vacuum_step_hafnia_less_silica_eV": -1.11, "slab_gap_eV": 2.504, "highest_filled_state_shares": {"O": 0.91, "Si": 0.0, "Hf": 0.03, "Dy": 0.01, "Hg": 0.05}, "lowest_empty_state_shares": {"O": 0.52, "Si": 0.02, "Hf": 0.02, "Dy": 0.01, "Hg": 0.43}, "threshold_shift_V": -0.751, "largest_force_left_eV_per_angstrom": 1.129, "dopants": {"Dy": {"effective_coordination_number": 5.87, "oxygen_bond_angstrom": 2.263, "share_of_its_oxygens_on_Si": 0.23, "share_of_its_oxygens_on_Hf": 0.82}, "Hg": {"effective_coordination_number": 2.32, "oxygen_bond_angstrom": 2.056, "share_of_its_oxygens_on_Si": 0.43, "share_of_its_oxygens_on_Hf": 0.43}}, "Si_O_Si_bridges": 44, "oxygens_on_one_Si": 8, "O_O_bonds": 0}, "structure_from_the_learned_potentials": {"cell_angstrom": [10.5, 10.5, 29.0], "elements": "O O O O Si O Si O O O O O Si O O Si Si Si O Si Si O O O Si O Si O O Si O O O Si O O O O O Si Si O O Si O O O O O Si Si O O O O O O Si Si O Si O O O Si Si O O Si O O Si O Hf Hf O O O O O O O O O O O O Hf O O Hf Hf O O O Hf Hf O O Hf O Hf Hf O Hf Hf Hf Hf O O Hf O Hf O O O O O O O O O O Hf O O O O Hf Hf Hf Hf O O O O Hf O Hf O O Hf O O Dy O Dy O O Hg O O Dy Hg O O O Dy Hg O Hg O", "tags": "010011110010000101000110111100010010000011101100100010111111000110101101212112222211122112221222111211121121112222121111211121222112122222212111111111111111111111", "positions_angstrom": [[7.958, 3.794, 7.632], [6.223, 8.599, 10.036], [5.118, 6.359, 5.331], [9.864, 5.05, 6.081], [2.894, 9.68, 9.581], [0.93, 2.878, 9.845], [3.281, 4.417, 10.806], [6.491, 10.357, 12.034], [9.252, 0.925, 7.783], [0.346, 1.408, 5.65], [4.771, 4.632, 11.392], [6.62, 9.999, 7.645], [1.799, 3.466, 8.594], [5.679, 4.941, 7.42], [5.818, 0.955, 5.472], [1.853, 7.334, 11.195], [1.825, 1.175, 6.327], [6.2, 8.753, 11.657], [1.164, 7.209, 6.538], [4.845, 2.131, 6.023], [5.746, 4.946, 5.788], [6.513, 3.817, 9.664], [6.391, 2.47, 11.744], [1.703, 10.051, 6.333], [1.763, 1.954, 10.92], [1.644, 7.454, 12.776], [8.164, 6.434, 12.108], [7.243, 5.061, 11.954], [5.318, 7.782, 7.661], [0.31, 5.913, 7.112], [3.46, 8.271, 5.986], [2.763, 3.065, 11.6], [8.858, 8.914, 8.812], [5.643, 9.071, 8.594], [2.845, 8.575, 10.754], [2.117, 8.838, 8.412], [7.311, 4.863, 5.323], [4.976, 3.59, 5.271], [1.847, 2.175, 7.615], [2.095, 8.552, 6.813], [9.602, 7.504, 9.465], [10.127, 9.789, 12.985], [7.614, 0.77, 9.856], [9.296, 1.217, 6.153], [9.06, 6.217, 13.434], [3.234, 3.93, 9.234], [4.357, 10.012, 8.912], [9.771, 6.56, 8.138], [8.718, 6.705, 10.584], [6.4, 3.652, 8.104], [5.002, 7.804, 6.061], [8.697, 2.614, 5.577], [0.526, 7.608, 10.256], [8.28, 0.032, 5.604], [10.037, 0.116, 10.328], [8.678, 1.346, 12.209], [2.457, 5.813, 10.912], [8.924, 0.043, 9.126], [7.29, 1.157, 11.408], [7.311, 7.812, 12.362], [6.719, 10.214, 6.008], [3.318, 1.574, 5.75], [5.481, 2.404, 7.533], [0.84, 1.433, 12.129], [10.036, 0.476, 11.939], [8.514, 4.124, 6.135], [2.419, 0.646, 10.157], [6.064, 8.851, 5.383], [6.255, 4.022, 11.218], [4.805, 8.384, 12.347], [1.253, 4.799, 7.845], [3.487, 9.272, 16.632], [6.224, 2.398, 21.905], [9.356, 6.083, 15.463], [7.688, 2.395, 23.298], [0.736, 5.049, 15.71], [2.092, 6.141, 17.986], [0.971, 5.898, 21.908], [0.971, 9.402, 21.905], [0.974, 2.401, 21.915], [8.946, 9.411, 21.707], [3.735, 7.652, 23.664], [7.572, 0.677, 19.75], [2.952, 9.835, 15.234], [7.582, 7.513, 19.742], [6.541, 4.143, 23.727], [3.698, 9.412, 21.709], [0.815, 7.633, 18.415], [4.456, 10.052, 17.713], [3.733, 4.15, 23.675], [5.111, 7.646, 22.198], [7.693, 5.895, 23.297], [9.975, 9.349, 18.145], [1.296, 7.65, 23.717], [8.949, 2.399, 21.716], [5.105, 0.648, 22.197], [6.027, 4.081, 18.604], [8.772, 4.173, 15.825], [7.36, 5.489, 18.036], [10.355, 0.651, 22.2], [7.206, 9.338, 18.074], [8.558, 9.264, 19.658], [3.473, 9.404, 19.622], [6.546, 7.646, 23.723], [3.429, 5.926, 19.535], [6.164, 0.697, 18.268], [7.693, 9.399, 23.294], [3.304, 2.338, 19.481], [1.95, 2.268, 17.835], [4.797, 4.14, 20.159], [2.443, 5.898, 23.294], [6.22, 9.397, 21.908], [2.442, 2.399, 23.302], [8.981, 4.15, 23.671], [2.226, 0.524, 19.588], [1.289, 0.648, 23.726], [9.838, 2.486, 17.963], [10.122, 0.803, 19.966], [2.228, 7.76, 19.899], [4.859, 0.545, 20.037], [8.98, 0.647, 23.672], [10.059, 4.165, 20.004], [7.491, 4.06, 20.055], [8.685, 5.811, 19.573], [6.538, 0.648, 23.723], [4.834, 2.388, 18.138], [3.731, 0.651, 23.671], [1.292, 4.152, 23.729], [10.358, 7.651, 22.195], [8.707, 2.461, 19.672], [8.469, 2.267, 16.227], [10.357, 4.147, 22.203], [4.777, 7.72, 19.836], [8.948, 5.901, 21.711], [8.985, 7.652, 23.664], [3.7, 5.896, 21.711], [2.442, 9.402, 23.292], [3.698, 2.403, 21.716], [5.105, 4.144, 22.202], [6.887, 2.54, 14.762], [6.222, 5.894, 21.912], [0.589, 0.824, 18.14], [10.084, 7.636, 20.082], [7.146, 0.521, 16.294], [8.697, 9.312, 16.282], [4.434, 7.947, 16.342], [1.141, 8.929, 14.189], [4.464, 5.664, 14.41], [2.194, 9.101, 17.65], [2.584, 5.369, 15.074], [9.926, 0.748, 16.198], [9.934, 6.134, 17.94], [6.219, 7.312, 17.832], [4.871, 8.026, 14.314], [7.793, 7.317, 16.019], [2.372, 4.132, 19.612], [4.764, 5.582, 18.041], [0.857, 4.274, 17.942], [5.876, 0.523, 14.424], [10.458, 7.926, 15.668], [5.731, 4.145, 14.614], [7.331, 2.5, 17.937]]}, "structure_after_r2SCAN": {"cell_angstrom": [10.5, 10.5, 29.0], "elements": "O O O O Si O Si O O O O O Si O O Si Si Si O Si Si O O O Si O Si O O Si O O O Si O O O O O Si Si O O Si O O O O O Si Si O O O O O O Si Si O Si O O O Si Si O O Si O O Si O Hf Hf O O O O O O O O O O O O Hf O O Hf Hf O O O Hf Hf O O Hf O Hf Hf O Hf Hf Hf Hf O O Hf O Hf O O O O O O O O O O Hf O O O O Hf Hf Hf Hf O O O O Hf O Hf O O Hf O O Dy O Dy O O Hg O O Dy Hg O O O Dy Hg O Hg O", "tags": "010011110010000101000110111100010010000011101100100010111111000110101101212112222211122112221222111211121121112222121111211121222112122222212111111111111111111111", "positions_angstrom": [[7.958, 3.794, 7.632], [6.19, 8.582, 10.037], [5.118, 6.359, 5.331], [9.864, 5.05, 6.081], [2.9, 9.647, 9.597], [0.929, 2.872, 9.845], [3.229, 4.383, 10.801], [6.569, 10.325, 12.005], [9.252, 0.925, 7.783], [0.346, 1.408, 5.65], [4.727, 4.583, 11.351], [6.62, 9.999, 7.645], [1.799, 3.466, 8.594], [5.679, 4.941, 7.42], [5.818, 0.955, 5.472], [1.775, 7.286, 11.178], [1.825, 1.175, 6.327], [6.166, 8.79, 11.654], [1.164, 7.209, 6.538], [4.845, 2.131, 6.023], [5.746, 4.946, 5.788], [6.514, 3.799, 9.648], [6.366, 2.433, 11.698], [1.703, 10.051, 6.333], [1.734, 1.909, 10.909], [1.518, 7.292, 12.76], [8.044, 6.393, 11.948], [7.133, 5.038, 11.897], [5.318, 7.782, 7.661], [0.31, 5.913, 7.112], [3.46, 8.271, 5.986], [2.74, 3.017, 11.605], [8.858, 8.914, 8.812], [5.643, 9.071, 8.594], [2.784, 8.516, 10.756], [2.117, 8.838, 8.412], [7.311, 4.863, 5.323], [4.976, 3.59, 5.271], [1.847, 2.175, 7.615], [2.095, 8.552, 6.813], [9.55, 7.505, 9.434], [9.999, 9.651, 12.745], [7.619, 0.773, 9.84], [9.296, 1.217, 6.153], [9.047, 6.094, 13.153], [3.232, 3.898, 9.235], [4.357, 10.012, 8.912], [9.771, 6.56, 8.138], [8.563, 6.709, 10.448], [6.4, 3.652, 8.104], [5.002, 7.804, 6.061], [8.697, 2.614, 5.577], [0.449, 7.569, 10.26], [8.28, 0.032, 5.604], [10.062, 0.173, 10.252], [8.683, 1.35, 12.196], [2.411, 5.778, 10.872], [8.912, 0.046, 9.106], [7.29, 1.135, 11.399], [7.183, 7.735, 12.344], [6.719, 10.214, 6.008], [3.318, 1.574, 5.75], [5.481, 2.404, 7.533], [0.805, 1.385, 12.116], [10.005, 0.441, 11.868], [8.514, 4.124, 6.135], [2.416, 0.611, 10.166], [6.064, 8.851, 5.383], [6.205, 3.965, 11.181], [4.758, 8.643, 12.414], [1.253, 4.799, 7.845], [2.831, 8.673, 15.956], [5.433, 1.693, 21.177], [8.544, 5.314, 15.031], [6.898, 1.69, 22.57], [-0.124, 4.25, 15.12], [1.218, 5.415, 17.258], [0.18, 5.193, 21.18], [0.18, 8.697, 21.177], [0.183, 1.696, 21.187], [8.156, 8.706, 20.979], [2.944, 6.947, 22.936], [6.818, -0.041, 19.052], [2.75, 9.525, 14.551], [6.747, 6.781, 19.041], [5.75, 3.438, 22.999], [2.907, 8.707, 20.98], [-0.078, 6.957, 17.482], [3.701, 9.33, 17.143], [2.942, 3.445, 22.947], [4.32, 6.941, 21.47], [6.903, 5.19, 22.569], [9.108, 8.715, 17.476], [0.505, 6.946, 22.989], [8.158, 1.694, 20.988], [4.314, -0.057, 21.469], [5.23, 3.361, 17.867], [7.846, 3.412, 14.973], [6.532, 4.802, 17.3], [9.564, -0.054, 21.472], [6.372, 8.621, 17.383], [7.74, 8.521, 18.966], [2.746, 8.721, 18.989], [5.756, 6.941, 22.995], [2.593, 5.252, 18.778], [5.425, 0.009, 17.604], [6.903, 8.695, 22.566], [2.548, 1.635, 18.761], [1.176, 1.553, 17.136], [4.012, 3.397, 19.415], [1.652, 5.193, 22.566], [5.43, 8.692, 21.18], [1.651, 1.694, 22.574], [8.19, 3.445, 22.943], [1.474, -0.225, 18.82], [0.499, -0.057, 22.998], [9.034, 1.735, 17.163], [9.391, 0.166, 19.242], [1.441, 7.227, 18.882], [4.113, -0.078, 19.339], [8.19, -0.058, 22.944], [9.269, 3.449, 19.254], [6.701, 3.35, 19.315], [7.852, 5.088, 18.878], [5.747, -0.057, 22.995], [4.043, 1.668, 17.372], [2.941, -0.054, 22.943], [0.502, 3.447, 23.001], [9.568, 6.946, 21.467], [7.953, 1.746, 18.939], [7.686, 1.506, 15.513], [9.566, 3.442, 21.475], [3.987, 6.974, 19.174], [8.157, 5.196, 20.983], [8.195, 6.947, 22.936], [2.91, 5.191, 20.983], [1.652, 8.698, 22.564], [2.908, 1.698, 20.988], [4.315, 3.439, 21.474], [5.634, 1.832, 14.46], [5.431, 5.189, 21.184], [-0.161, 0.072, 17.404], [9.286, 6.897, 19.287], [6.419, -0.199, 15.57], [7.806, 8.601, 15.604], [3.521, 7.242, 15.76], [0.512, 8.496, 14.161], [3.512, 5.098, 13.769], [1.218, 8.673, 16.44], [1.666, 4.824, 14.532], [9.222, -0.055, 15.427], [9.063, 5.356, 17.204], [5.353, 6.613, 17.201], [4.452, 7.1, 13.779], [6.902, 6.609, 15.307], [1.601, 3.429, 18.903], [3.92, 4.858, 17.317], [0.063, 3.499, 17.32], [4.38, 0.203, 14.165], [9.726, 7.183, 15.443], [4.67, 3.534, 14.199], [6.558, 1.783, 17.241]]}, "notes_on_the_results": {"known_limit": "Where our DFT code holds a lanthanide's 4f shell in the core, it uses pslibrary's PAW files with an added f projector. That projector was set by agreement with VASP, so a repeat in VASP isn't wholly independent. "}, "run_times": ["melt and quench of 2 cells with the learned potential PET-MAD, 64 runs (162 atoms): 2,277 to 5,205 s each on 4 vCPUs (AMD EPYC, Intel Xeon).", "r²SCAN relaxation in our DFT code, 122 runs (162 atoms): 187 to 1,549 s each on 16 vCPUs (AMD EPYC, Intel Xeon).", "HSE06 single point in our DFT code, 3 runs (162 atoms): 560 to 1,473 s each on 16 vCPUs (AMD EPYC, Intel Xeon)."]}